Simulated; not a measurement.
{"formula": "CuSe", "space_group": "Cmcm", "property": "surface energy and work function", "of": {"face": "(1 1 0)", "termination": "Cu, with 2 Cu at 0.80 Å beneath it as cut"}, "method": {"name": "r²SCAN on a slab", "program": "dft", "known_error": "In our r²SCAN tests, work functions were 0.2 eV too low on average and up to 0.7 (37 faces of 16 crystals), and five elements' mean surface energies within 21% of measurement; compounds' are untested."}, "notes": ["The surface stress is rough: in our test on one face of a metal, it went from 0.8 to 1.9 N/m with the mesh and the thickness.", "The cut isn't flat, but goes round some atoms.", "The cut breaks 8.7 Cu–Se (2.31 to 2.39 Å) bonds per nm², for the two new faces together.", "The slab is bare and stoichiometric. A learned potential (PET-OMat) chose its cut and starting positions, from which r²SCAN relaxed it, with its middle held. A reconstruction may have been missed, and no other thickness was tried.", "The remaining notes are on the crystal's structure and ground state.", "A real form can lie above another if it is made at high pressure or temperature. DFT can also misrank two forms, as r²SCAN puts rutile above anatase, and hcp Co above bcc."], "caution": "Some of these results are doubtful; see the notes after them.", "values": {"surface_energy_J_per_m2": 0.35, "work_function_eV": 5.21, "tensile_surface_stress_averaged_over_directions_N_per_m": -0.3, "outer_atoms_move_out_from_slab_middle_A": {"Cu": -1.21}}, "structure": {"cell": {"a": 3.933, "b": 6.993, "c": 17.148}, "sites": [["Cu", "4c", 0, 0.081, 0.25], ["Cu", "8f", 0, 0.1522, 0.6112], ["Se", "4c", 0, 0.7538, 0.25], ["Se", "8f", 0, 0.4857, 0.5699]], "relaxed_in": "r²SCAN", "starting_structure": "a calculated one from the Materials Project", "slab": {"atoms": 48, "thickness_A": 13.7, "surface_cell": {"a": 4.01, "b": 17.15, "gamma": 90.0}}}, "ground_state": {"method": "r²SCAN", "program": "dft", "energy_above_hull_meV_per_atom": 19, "magnetic_order": "none"}, "notes_on_the_results": {"notes": ["Relaxing forms new Cu–Cu bonds of 2.46 Å.", "It moves Cu atoms by up to 1.7 Å, so the values are of a face that has rearranged, and may no longer end as it was cut.", "The atoms of so soft a crystal can stay where the learned potential left them, with forces under the limit, so the outer atoms' moves are unsure.", "The remaining notes are on the crystal's structure and ground state.", "The crystal lies 19 meV per atom above another structure of this formula, one from our own calculations in space group P-3m1."]}, "run_times": {"this_property": ["The learned potential PET-OMat, first guess at the structure, which DFT may not use (12 atoms): 15 s on 4 vCPUs (AMD EPYC).", "The learned potential PET-OMat, screening and relaxations of candidate slabs, 3 runs (at most 112 atoms): from 2.1 min (1 face) to 8.4 min (14 faces) on 16 vCPUs (AMD EPYC), summing to 13 min.", "r²SCAN relaxation in a fixed cell, 3 runs (cell with vacuum): from 19 s (12 atoms, 90 k-points, 8 steps) to 2.3 min (36 atoms, 30 k-points, 6 steps) on 16 vCPUs, summing to 4.1 min.", "r²SCAN single point, 6 runs: from 19 s (12 atoms, 784 k-points) to 1.9 min (36 atoms, 56 k-points, cell with vacuum) on 16 vCPUs, summing to 5.3 min.", "Together these used 6.0 vCPU-hours.", "These runs were for 3 cuts of its faces together."]}}